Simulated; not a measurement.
{"formula": "CuPtO4", "space_group": "P2_1/c", "property": "electric field gradients and quadrupole couplings", "method": {"name": "r²SCAN+U (U = 3 eV on Cu)", "program": "dft", "known_error": "In our tests on 74 crystals, none a known magnet or with a U, 83 quadrupole couplings lay typically 10% from the measured ones, but small ones can be far off, and in four salts with nearly degenerate d orbitals Fe's Mössbauer splittings were mostly 1.6 to 3 times too large."}, "notes": ["The gradients are for atoms at rest. Vzz is the tensor's principal value of largest size. A coupling is the size of eQVzz/h, for the isotope's tabulated quadrupole moment Q (Stone, IAEA, INDC(NDS)-0833, 2021). A site's number counts its element's sites in the structure's order.", "Spin–orbit coupling is left out, which can move the gradients at and beside Pt. In our tests it moved some heavy elements' by next to nothing, and Bi's in Bi₂Se₃ by over half.", "The gradients are those of the magnetic state, whose order, uneven filling of the orbitals or slight distortion can give a site a gradient or an asymmetry that the structure's symmetry forbids. Where it makes a site's atoms differ, the largest is given. An NQR line leaves out the hyperfine field of that order, which would split it.", "The remaining notes are on the crystal's structure and ground state.", "The magnetic orders were compared without spin–orbit coupling, which is strong on Pt, and can change which is lowest.", "r²SCAN+U can choose the wrong magnetic order, or give one to a crystal that really has none."], "caution": "Some of these results are doubtful; see the notes after them.", "values": {"sites": {"Cu": {"Vzz_1e21_V_per_m2": -3.38, "asymmetry": 1.0, "isotope": "63Cu", "quadrupole_coupling_size_MHz": 18.0, "highest_NQR_line_MHz": 10.4}, "Pt": {"Vzz_1e21_V_per_m2": null}, "O1": {"Vzz_1e21_V_per_m2": 6.81, "asymmetry": 0.79, "isotope": "17O", "quadrupole_coupling_size_MHz": 4.21, "highest_NQR_line_MHz": 1.15}, "O2": {"Vzz_1e21_V_per_m2": -12.2, "asymmetry": 0.74, "isotope": "17O", "quadrupole_coupling_size_MHz": 7.56, "highest_NQR_line_MHz": 2.09}}}, "structure": {"cell": {"a": 5.552, "b": 4.368, "c": 5.539, "beta": 113.09}, "sites": [["Cu", "2a", 0, 0, 0], ["Pt", "2d", 0.5, 0, 0.5], ["O", "4e", 0.1745, 0.224, 0.3343], ["O", "4e", 0.3265, 0.7429, 0.6748]], "relaxed_in": "r²SCAN+U (U = 3 eV on Cu)", "starting_structure": "a calculated one from the Alexandria database"}, "ground_state": {"method": "r²SCAN+U", "program": "dft", "energy_above_hull_meV_per_atom": 112, "magnetic_order": "ferromagnetic"}, "notes_on_the_results": {"notes": ["In 10²¹ V/m², Vzz comes out as −12.6 (asymmetry 0.59) at Pt. That isn't given as a value, since it's what is left of large parts that cancel, on which our codes have disagreed.", "By Löwdin's projections, Cu's d orbitals hold 9.08 electrons, and dxy + dx²−y² − (dxz + dyz)/2 − dz² is −0.06, with z along the axis of Vzz. These counts move charge from anions to cations, so they compare only between sites with like neighbours, and to about 0.03 electron. A positive imbalance makes Vzz more positive, but uneven p orbitals, which aren't counted, often outweigh it.", "At O1 and O2, a coarser mesh of k-points may change the gradient by up to a quarter, or by 0.04 × 10²¹ V/m² where it is small.", "Where the asymmetry is near 1, Vzz's sign and axis say little.", "The remaining notes are on the crystal's structure and ground state.", "The electrons with a U may settle in several states, and this is the lowest that a search found in this cell.", "The crystal comes out as a metal with its U, which suits insulators: a U favours moments, and an order of charges or orbitals that would open a gap can be missed."]}, "run_times": {"this_property": ["r²SCAN+U single point with electric field gradients, 2 runs (12 atoms, spin-polarised): 49 s (720 k-points) and 64 s (1,584 k-points) on 16 vCPUs.", "r²SCAN+U single point (12 atoms, 720 k-points, spin-polarised): 36 s on 16 vCPUs (AMD EPYC).", "Together these used 40 vCPU-minutes."]}}